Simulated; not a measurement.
{"formula": "SrPtRuO6", "space_group": "P312", "property": "Mössbauer parameters", "of": {"nucleus": "99Ru"}, "method": {"name": "r²SCAN", "program": "dft", "known_error": "In our tests its isomer shifts missed 11 measured ones by 0.06 mm/s on average, of a range of 1.9."}, "notes": ["The parameters are for atoms at rest. Velocities are for the γ ray of 89.4 keV. The coupling is eQVzz, for the excited level's tabulated quadrupole moment Q of +231 mb (Stone, IAEA, INDC(NDS)-0833, 2021).", "The hyperfine field rests on the calculated magnetic order, leaves out its orbital and dipolar parts, which can be as large, and isn't given as a value. In our tests on two oxides, with parallel spins, it was 0.9 and 2.9 times the measured one.", "The isomer shift is against Ru metal, from the density at the nucleus by a straight line that is fitted to the measured shifts of 11 sites. Four of those are complex ions, which we calculated in salts of our own choice. We haven't compared this nucleus's calculated couplings with measured ones.", "Spin–orbit coupling is left out, which can move the gradients at and beside Pt. In our tests it moved some heavy elements' by next to nothing, and Bi's in Bi₂Se₃ by over half.", "The gradients are those of the magnetic state, whose order, uneven filling of the orbitals or slight distortion can give a site a gradient or an asymmetry that the structure's symmetry forbids.", "The gradient at Ru depends on how its open d shell is filled, which spin–orbit coupling, left out here, can change. In our tests on four salts of Fe with nearly degenerate d orbitals, the splittings were mostly 1.6 to 3 times too large.", "The remaining notes are on the crystal's structure and ground state.", "Without a U, r²SCAN can turn an insulating oxide or halide with moments into a metal.", "The magnetic orders were compared without spin–orbit coupling, which is strong on Ru, and can change which is lowest.", "r²SCAN can give a metal moments that are too large, or that the real one lacks, and can choose the wrong order."], "caution": "The crystal's structure or ground state is in some doubt; see the notes after the results.", "values": {"sites": {"Ru": {"isomer_shift_mm_per_s": 0.17, "quadrupole_coupling_mm_per_s": 0.16, "Vzz_1e21_V_per_m2": 2.03, "asymmetry": 0, "Vzz_axis": "along c", "contact_hyperfine_field_T": null}}}, "structure": {"cell": {"a": 5.238, "c": 5.268}, "sites": [["Sr", "1a", 0, 0, 0], ["Pt", "1d", "1/3", "2/3", 0.5], ["Ru", "1f", "2/3", "1/3", 0.5], ["O", "6l", 0.381, 0.0072, 0.2985]], "relaxed_in": "r²SCAN", "starting_structure": "a calculated one from the Alexandria database"}, "ground_state": {"method": "r²SCAN", "program": "dft", "energy_above_hull_meV_per_atom": 34, "magnetic_order": "ferromagnetic"}, "notes_on_the_results": {"notes": ["At Ru the calculation gives a contact hyperfine field of −35.2 T, counted as positive along the crystal's net spin moment.", "By Löwdin's projections, Ru's d orbitals hold 5.95 electrons, and dxy + dx²−y² − (dxz + dyz)/2 − dz² is 0.00, with z along the axis of Vzz. These counts move charge from anions to cations, so they compare only between sites with like neighbours, and to about 0.03 electron. A positive imbalance makes Vzz more positive, but uneven p orbitals, which aren't counted, often outweigh it.", "The remaining notes are on the crystal's structure and ground state.", "The Ru ions lie on a symmetry axis and, by a rough count from the net moment, may have their d level partly filled. Uniform strains that split it led to no clearly lower state, but no run started from a Jahn–Teller distortion that alternates from ion to ion. So r²SCAN could have missed a gap that needs such a distortion, or an order of the orbitals or charges."]}, "run_times": {"this_property": ["r²SCAN single point with electric field gradients, 2 runs (9 atoms, spin-polarised): 52 s (12×12×12 k-mesh) and 99 s (16×16×16 k-mesh) on 16 vCPUs (AMD EPYC).", "r²SCAN single point (9 atoms, 1,536 k-points, spin-polarised): 59 s on 16 vCPUs (AMD EPYC).", "Together these used 56 vCPU-minutes."]}}